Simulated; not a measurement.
{"formula": "Mg2Ga2SeS4", "space_group": "P-3m1", "property": "one free layer's structure and bands, and the energy to peel it off the crystal", "method": {"name": "r²SCAN+rVV10, with HSE06 for the gap that is marked so", "program": "dft", "known_error": "In our tests its exfoliation energies lay within the wide scatter of measurements for three crystals and 35% under the one measurement for a fourth, the gaps of 11 monolayers were on average a fifth narrower than tunnelling spectra give on a substrate (which itself narrows them), and the ionisation energies of three dichalcogenides were within 0.15 eV of the usual values on a substrate, so that with the narrow gaps their affinities came out 0.4 to 0.6 eV too large, while wide-gap BN's ionisation energy was 1.5 eV too small. Those tests were all without HSE06."}, "notes": ["The layer's values leave out spin–orbit coupling.", "The shortest contact between the crystal's layers is S–S.", "The layer was relaxed with about 14 Å of vacuum between its images, keeping its symmetry, and wasn't tested for distortions or unstable vibrations. Its cell is converged to about 0.3% by its stress, with any steps made between relaxations in fixed cells.", "The space group and the ground state are the bulk crystal's, as are the sizes of the errors in the later notes, though their warnings about the method hold for the layer too."], "caution": "Some of these results are doubtful; see the notes after them.", "structure": {"free_layer": {"layer_group_in_its_standard_setting": "p-3m1", "cell": {"a": 3.734, "b": 3.734, "gamma": 120.0}, "columns": ["element", "x", "y", "height_Å"], "atoms": [["Mg", 0.3333, 0.6667, -1.62], ["Mg", 0.6667, 0.3333, 1.62], ["Ga", 0.6667, 0.3333, -5.124], ["Ga", 0.3333, 0.6667, 5.124], ["Se", 0.0, 0.0, 0.0], ["S", 0.3333, 0.6667, -6.098], ["S", 0.6667, 0.3333, -2.94], ["S", 0.3333, 0.6667, 2.94], ["S", 0.6667, 0.3333, 6.098]], "relaxed_in": "r²SCAN+rVV10"}, "bulk_crystal": {"cell": {"a": 3.734, "c": 15.343}, "sites": [["Mg", "2d", "1/3", "2/3", 0.1056], ["Ga", "2d", "1/3", "2/3", 0.6661], ["Se", "1a", 0, 0, 0], ["S", "2d", "1/3", "2/3", 0.3971], ["S", "2d", "1/3", "2/3", 0.8084]], "relaxed_in": "r²SCAN+rVV10", "starting_structure": "a calculated one, made by putting other elements into a structure from the Materials Project or the Crystallography Open Database and relaxing it with the learned potential PET-OMat"}}, "values": {"exfoliation_energy_meV_per_Å2": 16.0, "exfoliation_energy_meV_per_atom": 22, "layer_band_gap_eV": 1.02, "layer_gap_is_direct": true, "layer_valence_top_at": "Γ", "layer_conduction_bottom_at": "Γ", "layer_band_gap_hse06_eV": 1.47, "layer_ionisation_energy_eV": 5.08, "layer_electron_affinity_eV": 4.06, "layer_magnetic_order": "none", "layer_thickness_between_outermost_nuclei_Å": 12.2, "layer_strain_when_freed_percent": 0.0, "layer_spacing_in_the_crystal_Å": 15.34, "shortest_contact_between_layers_Å": 3.82}, "ground_state": {"method": "r²SCAN+rVV10", "program": "dft", "energy_above_hull_meV_per_atom": 42, "magnetic_order": "none"}, "notes_on_the_results": {"notes": ["Where the edges lie is less sure than the gap, since other valleys may come close.", "In HSE06, by the DFT code, at the same positions and without spin–orbit coupling, the layer's gap is 1.47 eV, direct or nearly so. The crystal's gap in HSE06 is 1.34 eV.", "The remaining notes are on the crystal's structure and ground state.", "At its size, the gap in r²SCAN+rVV10 is typically 20 to 40% too narrow, by our tests, and can be under half the real one."]}, "run_times": {"this_property": ["r²SCAN+rVV10 single point, 6 runs (9 atoms): from 8 s (36 k-points, cell with vacuum) to 35 s (243 k-points) on 4 vCPUs, summing to 2.0 min.", "r²SCAN+rVV10 relaxation in a fixed cell, 2 runs (9 atoms, 81 k-points, cell with vacuum): 16 s (4 steps) and 35 s (5 steps) on 4 vCPUs (Intel Xeon).", "r²SCAN+rVV10 single point with band energies, 2 runs (9 atoms, 36 k-points, cell with vacuum): 10 s (bands at 6 k-points) and 13 s (bands at 37 k-points) on 4 vCPUs (AMD EPYC).", "HSE06 single point, 2 runs (9 atoms): 12 s (49 k-points, cell with vacuum) and 26 s (98 k-points) on 16 vCPUs.", "Together these used 23 vCPU-minutes."]}}